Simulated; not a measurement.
{"formula": "Sm4GaSbS9", "space_group": "Aea2", "property": "Mössbauer parameters", "of": {"nucleus": "121Sb"}, "method": {"name": "r²SCAN", "program": "our DFT code", "known_error": "In our tests its isomer shifts missed 16 measured ones by 0.5 mm/s on average, and its quadrupole couplings missed 83 measured ones of various elements, three of them Sb's, by 10% in the median."}, "notes": ["The parameters are for atoms at rest. Velocities are for the γ ray of 37.13 keV. The coupling is eQVzz, for the ground level's tabulated quadrupole moment Q of −543 mb (Stone, IAEA, INDC(NDS)-0833, 2021).", "The isomer shift is against InSb, from the density at the nucleus by a straight line that is fitted to the measured shifts of 16 sites. In our tests that line put InSb itself at +0.47 mm/s, and not at zero. How well it ranks similar crystals hasn't been tested. Any hyperfine field from the 4f moments of Sm is left out.", "Spin–orbit coupling is left out, which can move the gradients at and beside Sb. In our tests it moved some heavy elements' by next to nothing, and Bi's in Bi₂Se₃ by over half.", "The remaining notes are on the crystal's structure and ground state.", "Sm is calculated as trivalent, with its 4f electrons held in the core, so their moment and levels are left out. Its PAW file is pslibrary's, regenerated with an added f projector that was set by agreement with VASP.", "Sm's empty 4f level may really lie below the conduction band, and narrow the gap.", "The gap in r²SCAN is usually too narrow, unless a real 4f level lies inside it.", "The ground state's values with spin–orbit coupling are our DFT code's without it, plus the changes that VASP finds in r²SCAN, since our DFT code can't add it with our PAW files that hold 4f electrons in the core."], "values": {"sites": {"Sb": {"isomer_shift_mm_per_s": -4.5, "quadrupole_coupling_mm_per_s": 11.35, "Vzz_1e21_V_per_m2": -25.9, "asymmetry": 0.67, "Vzz_axis": "at 41° to its shortest bond (to S)"}}}, "structure": {"cell": {"a": 13.695, "b": 14.084, "c": 14.335}, "sites": [["Sm", "8b", 0.1, 0.1726, 0], ["Sm", "8b", 0.1042, 0.1105, 0.45], ["Sm", "8b", 0.1836, 0.1663, 0.7178], ["Sm", "8b", 0.1864, 0.391, 0.4904], ["Ga", "8b", 0.0917, 0.3956, 0.2271], ["Sb", "8b", 0.1137, 0.4218, 0.7636], ["S", "4a", 0, 0, 0.0067], ["S", "4a", 0, 0, 0.6375], ["S", "8b", 0.0081, 0.1922, 0.8203], ["S", "8b", 0.0692, 0.2533, 0.5752], ["S", "8b", 0.0806, 0.0927, 0.2533], ["S", "8b", 0.1001, 0.4094, 0.9342], ["S", "8b", 0.1883, 0.303, 0.1328], ["S", "8b", 0.1986, 0.4863, 0.3133], ["S", "8b", 0.2454, 0.2332, 0.3853], ["S", "8b", 0.2473, 0.0581, 0.0702]], "relaxed_in": "r²SCAN", "starting_structure": "a measured one from the Crystallography Open Database"}, "ground_state": {"method": "r²SCAN", "program": "our DFT code", "energy_above_hull_meV_per_atom": 0, "magnetic_order_without_4f_moments": "none"}, "notes_on_the_results": {"notes": ["By Löwdin's projections, Sb's valence shell holds 1.79 s and 2.42 p electrons, of which the p orbital along the axis of Vzz holds 0.97 electrons, and the two across it 0.73 each on average. These counts move charge from anions to cations, so they compare only between sites with like neighbours, and to about 0.03 electron. In our tests such counts followed large changes of a gradient, but not always those of about 10%. In a few test crystals an s electron was worth about −19 mm/s of shift, and a p electron +1."]}, "run_times": {"this_property": ["Our DFT code, r²SCAN single point with electric field gradients (60 atoms, 32 k-points): 65 s on 16 vCPUs (Intel Xeon).", "Our DFT code, r²SCAN single point (60 atoms, 32 k-points): 1.7 min on 16 vCPUs (Intel Xeon).", "Together these used 45 vCPU-minutes."]}}